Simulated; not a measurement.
{"formula": "Ru", "space_group": "P6_3/mmc", "property": "optical response and colour of a metal", "method": {"name": "r²SCAN", "program": "dft", "known_error": "In our tests on 21 metals, its reflectance near 633 nm missed the measured one by 4 percentage points in the median, but by 19 to 28 in copper, TiN and AuAl₂, and in an earlier test by 38 in VN."}, "notes": ["The spectrum is that of independent particles, without local fields or spin–orbit coupling. The free electrons' damping isn't calculated, but taken as 0.1 eV. The transitions between bands are smeared by 0.1 eV, and their lifetimes, which would smooth peaks and dips, are left out.", "A reflectance is a flat surface's at normal incidence, and the colour is that of its mirror reflection in daylight. They and ε are means over polarisations. The film is free-standing and has that mean ε, and the sunlight is AM1.5G. The sphere is far smaller than the wavelength, and a value for a range is a mean over photon energy. The dip is the lowest clear local minimum from 390 to 750 nm, and its place is only rough.", "The lowest plasmon is taken as the first energy at which ε₁ rises through zero with an ε₂ under 2, or under 5 if that zero is sharp. The strongest peak of energy loss can lie far higher. Over 8 eV ε₁ often grazes zero, so the plasmon can be many eV wide, and another zero could have counted. Its energy hasn't been tested against measurement."], "values": {"unscreened_plasma_energy_of_free_electrons_eV": 8.99, "least_unscreened_plasma_energy_over_polarisations_eV": 8.63, "polarisation_of_plasmon_and_onset": "along c", "lowest_plasmon_eV": 10.46, "interband_onset_eV": null, "reflectance_percent": {"450 nm": 74, "550 nm": 72, "633 nm": 68, "650 nm": 68}, "permittivity_at_633_nm": {"ε1": 10, "ε2": 59}, "dip_in_reflectance": {"wavelength_nm": 410, "reflectance_percent": 69}, "interband_ε2": {"0.5 eV": 24, "0.75 eV": 27, "1 eV": 43, "1.25 eV": 29, "1.5 eV": 35, "2 eV": 58, "3 eV": 34, "5 eV": 9.3}, "colour_CIELAB": {"L*": 88, "a*": -3, "b*": -2, "C*": 3}, "sunlight_absorbed_by_an_opaque_piece_percent": 28, "daylight_through_a_10_nm_film_percent": 5, "width_of_hyperbolic_range_eV": 0.0, "absorption_of_a_small_sphere_in_water_um2_per_um3": {"400 to 700 nm": 5.2, "700 to 1350 nm": 3.0}, "mean_interband_ε2_from_800_to_2500_nm": 32}, "structure": {"cell": {"a": 2.704, "c": 4.261}, "sites": [["Ru", "2c", "1/3", "2/3", 0.25]], "relaxed_in": "r²SCAN", "starting_structure": "a measured one from the Crystallography Open Database"}, "ground_state": {"method": "r²SCAN", "program": "dft", "energy_above_hull_meV_per_atom": 0, "magnetic_order": "none"}, "notes_on_the_results": {"notes": ["The free electrons' plasma energy is 8.99 eV (8.6 across c and 9.7 along c). The plasmon is given for light polarised along c, where the crystal conducts best. With the transitions between bands, the lowest plasmon lies at 10.46 eV, where that polarisation's ε₁ rises through zero and ε₂, with the free electrons' part, is 0.82.", "Up to 8 eV, the mean ε₂ of the transitions between bands has local peaks of 44 at 1.0 eV and 65 at 2.2 eV. For light polarised along c, the ε₂ of the transitions between bands is already over 1 at 0.3 eV, the lowest energy that is looked at, so no onset is given. A clear window, in which it stays under 1 just above the plasmon, is looked for only where the plasmon lies under 5 eV.", "At 633 nm, by axis, ε is 20 + 64i across c and −10 + 50i along c. Depending on the polarisation, it reflects 67% across c and 70% along c, a contrast of 3 points.", "Between 0.5 and 5 eV, a small sphere of it in water absorbs with its most prominent peak at 1.17 eV, where its cross-section for each volume is 3.8 μm² per μm³ and ε is −2.7 + 24i for the polarisation that absorbs most. By 5 eV that cross-section has risen further, to 27. The sphere's plasmon needs ε₁ near −3.5 and a small ε₂.", "From 1.20 eV to 2.27 eV, ε₁ is negative for one polarisation and positive for another. But to count as hyperbolic it has to be larger in size than ε₂ in both, and no such range is 0.05 eV wide. Within that stretch it comes nearest at 1.46 eV, where ε is 20 + 34i across c and −25 + 41i along c."]}, "run_times": {"this_property": ["r²SCAN single point with independent-particle optics (2 atoms, 2,560 k-points, 20 empty bands): 2.0 min on 4 vCPUs (AMD EPYC)."]}}